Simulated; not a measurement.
{"formula": "Cs2CdCrCl6", "space_group": "I4/mmm", "property": "relaxed structure and formation energy", "method": {"name": "r²SCAN+U+rVV10 (U = 1 eV on Cr)", "program": "dft", "known_error": "On oxides and halides with a U in our tests, it missed measured formation enthalpies by 0.03 eV per atom and volumes by 2% on average. Its competing phases and elements may have used any of our builds. Put on one zero, their energies agreed within 0.13 meV per atom in nine of ten, but about one magnetic run in fifty ended in another state."}, "notes": ["A learned potential took the relaxation's first steps, and DFT finished it. No distortion of lower symmetry was looked for, except any that an order of spins or orbitals brings, so the crystal may be unstable against one.", "The hull is built from a list of measured and predicted phases of these elements, in the same method. Most of those were relaxed by a learned potential and then loosely by DFT, which in a few left the potential's cell as it was.", "The energies of the metals with a U, and of O₂, F₂ and Cl₂, each have a shift that is fitted to measured formation enthalpies.", "A label such as Cl1 counts that element's sites, in the structure's order.", "The formation energy is relative to bcc Cs, hcp Cd, Cr's fitted energy and Cl₂'s fitted energy.", "Our list of phases has no other structure of this formula, so none was compared.", "In our tests on five chlorides and bromides, the gap in r²SCAN with a U was up to 1.5 eV too narrow.", "r²SCAN+U+rVV10 can choose the wrong magnetic order, or give one to a crystal that really has none.", "With a U, an order of the d orbitals can distort a crystal far more than it really does."], "caution": "Some of these results are doubtful; see the notes after them.", "values": {"formation_energy_eV_per_atom": -1.791, "energy_above_hull_meV_per_atom": 7, "band_gap_eV": 0.8, "gap_is_direct": false, "least_direct_gap_eV": 1.07, "density_g_per_cm3": 3.9, "volume_Å3_per_atom": 27.35, "magnetic_order": "ferromagnetic", "kind_of_order_is_decided_in_this_method": true, "net_moment_μB_per_formula_unit": 4.0, "dimensions_of_bonding": 3, "is_polar": false, "nearest_neighbours_Å": {"Cr–Cl": 2.41, "Cd–Cl": 2.51, "Cs–Cl": 3.61}, "neighbours": {"Cs": "12 Cl (4 at 3.61 and 8 at 3.67 Å) [CsCl₁₂ cuboctahedron]", "Cd": "6 Cl (2 at 2.51 and 4 at 2.69 Å) [CdCl₆ octahedron]", "Cr": "6 Cl (4 at 2.41 and 2 at 2.75 Å) [CrCl₆ octahedron, uneven bonds]", "Cl1": "1 Cd at 2.51 Å, 1 Cr at 2.75 Å (Cd–Cl–Cr 180°) and 4 Cs at 3.61 Å", "Cl2": "1 Cr at 2.41 Å, 1 Cd at 2.69 Å (Cr–Cl–Cd 180°) and 4 Cs at 3.67 Å"}, "lowest_mixture_of_other_formulas": [{"formula": "CsCdCl3", "space_group": "P6_3/mmc", "share_of_atoms": 0.5, "formation_energy_eV_per_atom": -1.796, "structure_is_from": "the Materials Project"}, {"formula": "CsCrCl3", "space_group": "C2/c", "share_of_atoms": 0.5, "formation_energy_eV_per_atom": -1.8, "structure_is_from": "the Materials Project"}], "energy_above_that_mixture_meV_per_atom": 7}, "structure": {"cell": {"a": 7.211, "c": 10.519}, "sites": [["Cs", "4d", 0, 0.5, 0.25], ["Cd", "2a", 0, 0, 0], ["Cr", "2b", 0, 0, 0.5], ["Cl", "4e", 0, 0, 0.2383], ["Cl", "8h", 0.2638, 0.2638, 0]], "relaxed_in": "r²SCAN+U+rVV10 (U = 1 eV on Cr)", "before_relaxation": {"source": "a calculated one from the Alexandria database", "space_group": "Fm-3m", "cell": {"a": 10.412}, "sites": [["Cs", "8c", 0.25, 0.25, 0.25], ["Cd", "4a", 0, 0, 0], ["Cr", "4b", 0.5, 0.5, 0.5], ["Cl", "24e", 0.2599, 0, 0]]}}, "notes_on_the_results": {"notes": ["The crystal's relaxation began in space group Fm-3m with 10 atoms in the primitive cell, and didn't keep that symmetry.", "Through its 6 Cl, Cd shares corners with 6 Cr. Through its 6 Cl, Cr shares corners with 6 Cd. That count leaves out Cs.", "The gap depends on the magnetic order: on the k-points of the final runs in r²SCAN+U+rVV10, an order with opposed spins at +6.3 meV per Cr has a gap about 0.4 eV wider than the given order's.", "Occupations of the d shells' natural orbitals, out of 1 for each spin, with U = 1 eV on Cr: Cr, majority 0.99 × 3, 0.95, 0.28 and minority 0.16, 0.08, 0.06, 0.04 × 2.", "The electrons with a U may settle in several states, and this is the lowest that a search found in this cell. The orbitals with a U have less symmetry than the starting structure, and the atoms were free to follow.", "The band gap is indirect, from Γ to the zone-boundary point k = (0.5, 0.5, 0.5). Both edges of the gap belong to the majority spin. The least direct gap within one spin lies at the zone-boundary point k = (0.5, 0.5, 0.5). Here k is in the reciprocal axes of the conventional cell."]}, "run_times": {"relaxation_and_ground_state": ["The learned potential PET-OMat, first guess at the structure, which DFT may not use (10 atoms): 13 s on 4 vCPUs (Intel Xeon).", "r²SCAN+U+rVV10 single point, 13 runs (spin-polarised): from 10 s (10 atoms, 3×3×3 k-mesh, light settings) to 33 s (10 atoms, 4×4×4 k-mesh) on 4 vCPUs (Intel Xeon), summing to 4.5 min.", "r²SCAN+U+rVV10 single point, 6 runs (spin-polarised): from 5 s (20 atoms, 32 k-points, light settings) to 82 s (40 atoms, 64 k-points) on 16 vCPUs, summing to 2.4 min.", "r²SCAN+U+rVV10 search for the lowest filling of the orbitals, 3 runs (10 atoms, 2×2×2 k-mesh, spin-polarised, light settings): 21 s to 3.3 min each on 4 vCPUs (Intel Xeon), summing to 5.7 min.", "r²SCAN+U+rVV10 relaxation, 6 runs (10 atoms, spin-polarised): from 7 s (75 k-points, 5 steps) to 19 s (5×5×5 k-mesh, 2 steps) on 16 vCPUs, summing to 67 s.", "r²SCAN+U+rVV10 single point with band energies, 2 runs (10 atoms, 256 k-points, spin-polarised): 6 s (bands at 19 k-points) and 8 s (bands at 61 k-points) on 16 vCPUs (AMD EPYC).", "Together these used 1.7 vCPU-hours."]}}